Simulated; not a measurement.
{"conductor": "Al3Sc (L12)", "boundary": "Σ5 (210)[001] symmetric tilt boundary", "disorientation_deg": 36.9, "series": ["The resistance of grain boundaries in Al3Sc (L12): symmetric tilt about [001]", "The resistance of grain boundaries in Al3Sc (L12): symmetric tilt about [11-2]", "The resistance of grain boundaries in Al3Sc (L12): the misorientation of the (310) twin, on other planes through [001]", "The resistance of the Σ5 (210)[001] symmetric tilt boundary in cubic conductors"], "method": "Landauer transmission at zero bias between two semi-infinite perfect crystals, from plane-wave PAW DFT in our DFT code, in r²SCAN, PBEsol and LAK (the meta-GGA of Lebeda, Aschebrock and Kümmel), all on one structure. The junction's potential comes from a slab of 106 atoms, with about 15 Å or more of each crystal, k-points that span 38 Å or more, a Gaussian smearing of 0.1 eV and no search for lower electronic states. The program then solved that slab again with Fermi–Dirac occupations at 300 K, on k-points that it chose for an error of 1% in the resistance (112 inequivalent ones in r²SCAN, where the table of runs counts the first run's). Each crystal's potential comes from a bulk run of its own. The plane waves fade out smoothly around 330 eV in r²SCAN, 300 eV in PBEsol and 570 eV in LAK. The conductance per area, G, is averaged over the electrons' energies at 300 K, with the atoms at rest, and is summed over 586 inequivalent k-points in r²SCAN, which the program refined. With G₁ and G₂ the perfect crystals' ballistic conductances, the specific resistance is 1/G − (1/G₁ + 1/G₂)/2, a formula that takes the arriving electrons' directions to be randomised. 1 fΩ m² is 10⁻¹⁵ Ω m².", "structure_found_by": "The clean boundary is flat, ordered and at 0 K. 1,721 trials on interatomic potentials, ranked by the learned potential PET-MAD, proposed its forms, at the crystal's own composition. r²SCAN relaxed the best in a periodic bicrystal, whose boundaries are about 13 Å apart, and this is the lowest that ended soundly, or the simplest that ties with it. It was then set between two perfect crystals at r²SCAN's lattice, which were held at the offset of that bicrystal's grains, and r²SCAN relaxed the 20 Å between them again, in a slab with about 7 Å or more of each.", "tests": "On 15 ordered grain boundaries in 11 conductors, 25 Å of each crystal in the slab changed the resistance by at most 0.5%. Relaxing a region about 10 Å thicker around each of those boundaries changed its resistance by at most 2%. As a second code, SIESTA with TBtrans repeated 200 of our smaller ordered boundaries in PBEsol, on the same structures and by the same formula. Of those, 95 had a guest, and 183 were drawn at random. It gave no result on 2 more. Our DFT code's whole resistance differed from SIESTA's by a median 1.3%, and by at most 20%.", "lab_check": "We found no usable measurement of the resistance of a boundary or fault in such a compound. On elemental metals' clean boundaries this method missed its lab check, as in earlier studies, since real polycrystals resisted up to several times as much.", "results": {"r²SCAN": {"specific_resistance_fOhm_m2": 1.54, "conductance_per_fOhm_m2": 0.3054, "perfect_crystal's_ballistic_conductance_per_fOhm_m2": 0.576, "percent_of_channels_reflected": 47.0, "program's_estimate_of_the_k_sum's_error_in_the_conductance_percent": 0.6}, "PBEsol": {"specific_resistance_fOhm_m2": 1.48, "conductance_per_fOhm_m2": 0.3117, "perfect_crystal's_ballistic_conductance_per_fOhm_m2": 0.579, "percent_of_channels_reflected": 46.1, "program's_estimate_of_the_k_sum's_error_in_the_conductance_percent": 0.6}, "LAK": {"specific_resistance_fOhm_m2": 1.57, "conductance_per_fOhm_m2": 0.3022, "perfect_crystal's_ballistic_conductance_per_fOhm_m2": 0.575, "percent_of_channels_reflected": 47.4, "program's_estimate_of_the_k_sum's_error_in_the_conductance_percent": 0.6}}, "range_across_methods_as_percent_of_their_mean": 5.8, "resistivity_that_one_such_boundary_across_a_line_every_10_nm_would_add_uOhm_cm": {"r²SCAN": 15.4, "PBEsol": 14.8, "LAK": 15.7}, "copper_calculated_likewise": {"boundary": "Σ5 (210)[001] symmetric tilt boundary", "specific_resistance_fOhm_m2": {"r²SCAN": 0.142, "PBEsol": 0.14, "LAK": 0.146}, "this_boundary's_over_that": {"r²SCAN": 11, "PBEsol": 11, "LAK": 11}}, "the_boundary": {"about": "In r²SCAN, for the clean boundary in the periodic bicrystal. A bond joins unlike atoms within 3.61 Å. An atom is disturbed if its neighbours lie, as a root mean square, over a tenth of the shortest bond from their places in either grain.", "lattice_constants_A": [4.087, 4.087, 4.087], "energy_J_m2": 0.9, "excess_volume_A3_per_A2": 0.41, "repeat's_area_A2": 37.3, "the_boundary's_plane_is": "a glide plane", "disturbed_atoms_per_nm2": 26.8, "net_bonds_missing_per_nm2": 0.0, "shortest_distances_A": {"bicrystal": {"Al–Al": 2.56, "Al–Sc": 2.85, "Sc–Sc": 4.0}, "bulk": {"Al–Al": 2.89, "Al–Sc": 2.89, "Sc–Sc": 4.09}}}, "its_electrons": {"method": "r²SCAN", "percent_reflected_at_0.15_eV_below_the_Fermi_level_at_it_and_0.15_eV_above": [54, 47, 47]}, "structure": {"repeat_in_the_plane_A": [[4.0866, 0.0, 0.0], [0.0, 9.1379, 0.0]], "lower_crystal": {"fills_the_heights_below_A": 3.405, "vectors_A": [[4.0866, 0.0, 0.0], [0.0, 9.1379, 0.0], [0.0, -3.6552, 1.8276]], "atoms_A": [["Sc", 0.0, 1.371, 4.776], ["Al", 2.043, -0.457, 5.69], ["Al", 2.043, 2.284, 6.604], ["Al", 0.0, 0.457, 7.518]]}, "atoms_between_A": [["Al", 0.0, 7.764, 3.865], ["Al", 2.043, 3.201, 3.878], ["Al", 2.043, 5.935, 4.783], ["Sc", 0.0, 1.375, 4.781], ["Al", 0.0, 4.114, 5.71], ["Al", 2.043, 8.677, 5.68], ["Al", 2.043, 2.297, 6.612], ["Sc", 0.0, 6.843, 6.612], ["Al", 0.0, 0.457, 7.52], ["Al", 2.043, 5.022, 7.55], ["Al", 2.043, 7.777, 8.402], ["Sc", 0.0, 3.189, 8.466], ["Al", 2.043, 1.375, 9.335], ["Al", 0.0, 5.915, 9.382], ["Sc", 0.0, 8.682, 10.245], ["Al", 2.043, 4.114, 10.352], ["Al", 2.043, 6.788, 10.955], ["Al", 0.0, 2.307, 11.282], ["Al", 2.043, 0.564, 11.945], ["Sc", 0.0, 5.24, 12.345], ["Al", 2.043, 3.041, 12.996], ["Al", 2.043, 7.61, 13.419], ["Sc", 0.0, 0.671, 14.07], ["Al", 2.043, 5.133, 14.47], ["Al", 0.0, 6.876, 15.133], ["Al", 2.043, 2.219, 15.46], ["Al", 2.043, 8.683, 16.063], ["Sc", 0.0, 4.113, 16.171], ["Al", 0.0, 1.346, 17.033], ["Al", 2.043, 5.943, 17.08], ["Sc", 0.0, 7.758, 17.949], ["Al", 2.043, 3.208, 18.013], ["Al", 2.043, 0.454, 18.865], ["Al", 0.0, 5.026, 18.895], ["Al", 2.043, 6.866, 19.803], ["Sc", 0.0, 2.274, 19.803], ["Al", 0.0, 8.683, 20.705], ["Al", 2.043, 4.109, 20.735], ["Al", 2.043, 1.366, 21.632], ["Sc", 0.0, 5.944, 21.634], ["Al", 0.0, 3.195, 22.55], ["Al", 2.043, 7.77, 22.537]], "upper_crystal": {"fills_the_heights_above_A": 23.01, "vectors_A": [[-4.0866, 0.0, 0.0], [0.0, -9.1379, 0.0], [0.0, 3.6552, 1.8276]], "atoms_A": [["Sc", 4.087, 7.767, 17.984], ["Al", 2.043, 9.595, 18.897], ["Al", 2.043, 6.853, 19.811], ["Al", 4.087, 8.681, 20.725]]}}, "run_times": ["r²SCAN relaxation between two leads, in our DFT code (74 atoms): 8 s on one H200.", "r²SCAN transmission in our DFT code (106 atoms): 71 s on one H200.", "PBEsol transmission in our DFT code (106 atoms): 78 s on one H200.", "LAK transmission in our DFT code (106 atoms): 129 s on one H200."]}